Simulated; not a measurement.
{"formula": "SmZn12", "space_group": "I4/mmm", "property": "shifts of the vibrations at Γ with pressure", "method": {"name": "harmonic modes at Γ, from force constants by perturbation theory in r²SCAN, in cells with 2% less and more volume, with the shape and atoms relaxed", "program": "Our DFT code, with our own scripts for the modes and their slopes", "known_error": "In our only test on a metal, Sb, the slope was nearly twice the measured one, while in 14 insulators without moments, half of 62 measured slopes, all under 10 cm⁻¹ per GPa, were met within 0.4."}, "notes": ["A Grüneisen parameter is −d ln ν/d ln V, and a slope is that times the frequency over the bulk modulus, both at zero pressure and 0 K.", "In our tests, two codes' Grüneisen parameters differed by up to 0.15 for lines above 170 cm⁻¹, and mostly by up to 0.4 for those from 90 to 150, and none under 90 was compared. For a line near 90 cm⁻¹ that pressure softens fast, they were −5.9 and −4.4.", "In our tests on 20 non-magnetic metals in r²SCAN, 1.5 times the k-points along each axis changed the highest line's Grüneisen parameter by 3% or less in 18, and by 10 and 14% in the other two.", "The k-points can move a metal's low modes far: in our tests a denser mesh raised one by half in one metal, and made a large imaginary one real in another.", "Our tests of these vibrations against measurement had no crystal with a partly filled 4f shell in the core.", "The remaining notes are on the crystal's structure and ground state.", "Sm is calculated as trivalent, with its 4f electrons held in the core, so their moment and levels are left out. Its PAW file is pslibrary's, regenerated with an added f projector that was set by agreement with VASP."], "caution": "Some of these results are doubtful; see the notes after them.", "values": {"highest_mode_slope_cm-1_per_GPa": 5.3, "highest_mode_gruneisen_parameter": 1.92, "least_gruneisen_parameter_of_modes_from_50_cm-1": 1.5, "modes": [{"frequency_cm-1": 64, "symmetry": "B2u", "allowed_in": "neither Raman nor infrared", "gruneisen_parameter": 3.9, "slope_cm-1_per_GPa": 2.7, "kinetic_energy_and_motion": "Zn 100%"}, {"frequency_cm-1": 73, "symmetry": "Eg", "allowed_in": "Raman", "gruneisen_parameter": 2.8, "slope_cm-1_per_GPa": 2.2, "kinetic_energy_and_motion": "Zn 100%"}, {"frequency_cm-1": 77, "symmetry": "A2u", "allowed_in": "infrared", "gruneisen_parameter": 2.0, "slope_cm-1_per_GPa": 1.6, "kinetic_energy_and_motion": "Zn 90%"}, {"frequency_cm-1": 82, "symmetry": "B1u", "allowed_in": "neither Raman nor infrared", "gruneisen_parameter": 2.3, "slope_cm-1_per_GPa": 2.0, "kinetic_energy_and_motion": "Zn 100%"}, {"frequency_cm-1": 93, "symmetry": "B1g", "allowed_in": "Raman", "gruneisen_parameter": 1.5, "slope_cm-1_per_GPa": 1.5, "kinetic_energy_and_motion": "Zn 100%"}, {"frequency_cm-1": 94, "symmetry": "Eu", "allowed_in": "infrared", "gruneisen_parameter": 2.6, "slope_cm-1_per_GPa": 2.6, "kinetic_energy_and_motion": "Zn 97%"}, {"frequency_cm-1": 99, "symmetry": "A2u", "allowed_in": "infrared", "gruneisen_parameter": 2.5, "slope_cm-1_per_GPa": 2.6, "kinetic_energy_and_motion": "Zn 90%"}, {"frequency_cm-1": 102, "symmetry": "Eu", "allowed_in": "infrared", "gruneisen_parameter": 1.7, "slope_cm-1_per_GPa": 1.8, "kinetic_energy_and_motion": "Zn 94%"}, {"frequency_cm-1": 105, "symmetry": "B2u", "allowed_in": "neither Raman nor infrared", "gruneisen_parameter": 1.9, "slope_cm-1_per_GPa": 2.1, "kinetic_energy_and_motion": "Zn 100%"}, {"frequency_cm-1": 123, "symmetry": "Eu", "allowed_in": "infrared", "gruneisen_parameter": 1.9, "slope_cm-1_per_GPa": 2.5, "kinetic_energy_and_motion": "Zn 71%, Sm 29%"}, {"frequency_cm-1": 129, "symmetry": "A1u", "allowed_in": "neither Raman nor infrared", "gruneisen_parameter": 2.2, "slope_cm-1_per_GPa": 3.1, "kinetic_energy_and_motion": "Zn 100%"}, {"frequency_cm-1": 130, "symmetry": "A1g", "allowed_in": "Raman", "gruneisen_parameter": 2.3, "slope_cm-1_per_GPa": 3.2, "kinetic_energy_and_motion": "Zn 100%"}, {"frequency_cm-1": 130, "symmetry": "A2u", "allowed_in": "infrared", "gruneisen_parameter": 2.1, "slope_cm-1_per_GPa": 2.9, "kinetic_energy_and_motion": "Sm 62%, Zn 38%"}, {"frequency_cm-1": 133, "symmetry": "A2g", "allowed_in": "neither Raman nor infrared", "gruneisen_parameter": 2.0, "slope_cm-1_per_GPa": 2.9, "kinetic_energy_and_motion": "Zn 100%"}, {"frequency_cm-1": 137, "symmetry": "B2g", "allowed_in": "Raman", "gruneisen_parameter": 2.0, "slope_cm-1_per_GPa": 2.9, "kinetic_energy_and_motion": "Zn 100%"}, {"frequency_cm-1": 140, "symmetry": "Eu", "allowed_in": "infrared", "gruneisen_parameter": 1.9, "slope_cm-1_per_GPa": 2.9, "kinetic_energy_and_motion": "Zn 61%, Sm 39%"}, {"frequency_cm-1": 142, "symmetry": "Eg", "allowed_in": "Raman", "gruneisen_parameter": 2.1, "slope_cm-1_per_GPa": 3.2, "kinetic_energy_and_motion": "Zn 100%"}, {"frequency_cm-1": 154, "symmetry": "B1u", "allowed_in": "neither Raman nor infrared", "gruneisen_parameter": 2.0, "slope_cm-1_per_GPa": 3.3, "kinetic_energy_and_motion": "Zn 100%"}, {"frequency_cm-1": 165, "symmetry": "Eu", "allowed_in": "infrared", "gruneisen_parameter": 2.0, "slope_cm-1_per_GPa": 3.6, "kinetic_energy_and_motion": "Zn 94%"}, {"frequency_cm-1": 168, "symmetry": "A2g", "allowed_in": "neither Raman nor infrared", "gruneisen_parameter": 1.9, "slope_cm-1_per_GPa": 3.4, "kinetic_energy_and_motion": "Zn 100%"}, {"frequency_cm-1": 179, "symmetry": "B1g", "allowed_in": "Raman", "gruneisen_parameter": 1.77, "slope_cm-1_per_GPa": 3.4, "kinetic_energy_and_motion": "Zn 100%"}, {"frequency_cm-1": 182, "symmetry": "A1g", "allowed_in": "Raman", "gruneisen_parameter": 1.71, "slope_cm-1_per_GPa": 3.3, "kinetic_energy_and_motion": "Zn 100%"}, {"frequency_cm-1": 187, "symmetry": "B2u", "allowed_in": "neither Raman nor infrared", "gruneisen_parameter": 2.01, "slope_cm-1_per_GPa": 4.0, "kinetic_energy_and_motion": "Zn 100%"}, {"frequency_cm-1": 199, "symmetry": "A2u", "allowed_in": "infrared", "gruneisen_parameter": 1.94, "slope_cm-1_per_GPa": 4.1, "kinetic_energy_and_motion": "Zn 98%"}, {"frequency_cm-1": 204, "symmetry": "B2g", "allowed_in": "Raman", "gruneisen_parameter": 1.9, "slope_cm-1_per_GPa": 4.2, "kinetic_energy_and_motion": "Zn 100%"}, {"frequency_cm-1": 209, "symmetry": "Eu", "allowed_in": "infrared", "gruneisen_parameter": 2.05, "slope_cm-1_per_GPa": 4.6, "kinetic_energy_and_motion": "Zn 100%"}, {"frequency_cm-1": 260, "symmetry": "Eu", "allowed_in": "infrared", "gruneisen_parameter": 1.92, "slope_cm-1_per_GPa": 5.3, "kinetic_energy_and_motion": "Zn 100%"}], "bulk_modulus_GPa": 93, "percent_change_of_axes_for_1_percent_of_volume": {"a": 0.31, "c": 0.38}}, "structure": {"cell": {"a": 8.796, "c": 5.126}, "sites": [["Sm", "2a", 0, 0, 0], ["Zn", "8f", 0.25, 0.25, 0.25], ["Zn", "8i", 0.3555, 0, 0], ["Zn", "8j", 0.2799, 0.5, 0]], "relaxed_in": "r²SCAN", "starting_structure": "a measured one from the Crystallography Open Database"}, "ground_state": {"method": "r²SCAN", "program": "our DFT code", "energy_above_hull_meV_per_atom": 8, "magnetic_order_without_4f_moments": "none"}, "notes_on_the_results": {"notes": ["If it's really a metal, free electrons largely hide the infrared lines.", "A separate calculation of its harmonic spectrum, by frozen waves, found no imaginary mode at its own wavevectors."]}, "run_times": {"this_property": ["Our DFT code, r²SCAN relaxation in a fixed cell, 7 runs (13 atoms, 500 k-points): from 15 s (2 steps) to 35 s (3 steps) on 16 vCPUs (Intel Xeon), summing to 3.0 min.", "Our DFT code, r²SCAN DFPT Γ-point phonons with their ground state, 3 runs (13 atoms, 500 k-points): 28 to 43 min each on 16 vCPUs (Intel Xeon), summing to 1.7 h.", "Together these used 27 vCPU-hours."]}}